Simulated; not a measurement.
{"formula": "AlPS4", "space_group": "P-42c", "property": "point defect", "of": {"defect": "interstitial Al"}, "method": {"name": "r²SCAN+rVV10 supercell at one k-point, searched from several starting structures in PBEsol, corrected for its size, and set against HSE06's band edges", "program": "VASP 6.6.1, with our DFT code for the band edges and the permittivity, and pydefect 0.10.1 for the correction", "known_error": "This sort of defect wasn't checked systematically, but donors' levels deeper than 0.1 eV were 0.4 eV from measured ones on average, and anion vacancies' 0.6 eV; formation energies were 0.5 eV off for Schottky and Frenkel pairs, nearly all in halides, and a like calculation of neutral oxygen vacancies was 0.8 eV off."}, "notes": ["Charges from +3 to −1 were calculated, in a supercell of 48 atoms whose images lie 11.4 Å apart. There, at one mean-value k-point, away from Γ, VASP relaxed eleven defect structures with PBEsol, and then, with r²SCAN+rVV10, the best at each charge that the defect held. A relaxation stops, often at its first step in the second functional, once it is predicted to gain under 4 meV more in the first or 8 meV in the second, and that gain is counted. One that runs out of steps may have up to 50 meV left. The size correction (after Kumagai and Oba) uses a static permittivity of 4.8 to 5.8 by axis.", "Each charge's spin was chosen in PBEsol, at a k-point that splits degenerate levels, so a higher one may be the true one. Only its likeliest places were calculated, so a lower one may have been missed. Only the nearest neighbours are listed, so longer bonds may be left out.", "The remaining notes are on the crystal's structure and ground state.", "The gap in r²SCAN+rVV10 is typically 20 to 30% too narrow, by our tests."], "caution": "Some of these results are doubtful; see the notes after them.", "structure": {"cell": {"a": 5.678, "c": 8.967}, "sites": [["Al", "2a", 0, 0, 0.25], ["P", "2b", 0.5, 0, 0.25], ["S", "8n", 0.2042, 0.2764, 0.6235]], "relaxed_in": "r²SCAN+rVV10", "starting_structure": "a calculated one from the Materials Project"}, "values": {"stable_charges": null, "transition_levels": null, "formation_energy_with_fermi_level_at_valence_band_top_eV": null, "formation_energy_with_fermi_level_in_mid_gap_eV": null}, "ground_state": {"method": "r²SCAN+rVV10", "program": "our DFT code", "energy_above_hull_meV_per_atom": 0, "magnetic_order": "none"}, "notes_on_the_results": {"notes": ["The band edges are HSE06's, by our DFT code, 3.7 eV apart. Aligned by the mean electrostatic potential, HSE06's valence-band top lies 0.45 eV below r²SCAN+rVV10's, and its conduction-band bottom 0.34 eV above r²SCAN+rVV10's, whose gap is 2.94 eV with the supercell's settings. Unless it is said below, a deep level stays put while those edges move, so its depth changes by that edge's shift.", "The defect's levels aren't settled, since at a charge of +1, 0 and −1 the whole cell rearranged. Started from the same rearrangement, the perfect supercell gains nothing that matters in PBEsol, so the rearrangement is the defect's own, and reaches too far for this cell.", "The study goes on without counting those runs of the defect, so none of the numbers below is settled. That leaves no calculated state at a charge of 0 and −1, though one there may be stable. It may lie far lower, so any formation energy below may be far too high, and any charge beyond those that were calculated is a guess. As the Fermi level rises through the gap, the defect's charge goes from +3 to +2, then +1, then 0. (+3/+2) lies 0.69 eV above the valence-band top and 3.03 eV below the conduction-band bottom. (+2/+1) lies 1.16 eV above the valence-band top and 2.56 eV below the conduction-band bottom. (+1/0) isn't settled: at a charge of 0, a state that holds its electron may be missing. It isn't known whether the defect can turn negative.", "At a charge of +3, it has 4 S at 2.29 Å. At a charge of +2, with one unpaired electron and 43% of the atoms' spin on one Al and one P, it has 6 S at 2.42 to 2.79 Å. At a charge of +1, it has 5 S at 2.42 to 2.89 Å.", "Formation energy, not settled: 4.76 eV with the Fermi level in mid-gap (1.04 eV at the valence-band top and 6.37 eV or less at the conduction-band bottom), under the conditions of growth that favour the defect most, with a chemical potential, counted from the element at 0 K, of −2.79 eV for Al, in equilibrium with solid Al₂S₃ from the Materials Project and solid Al₄(P₂S₆)₃ from the Materials Project. Under the conditions that favour it least, it costs 0.55 eV more.", "At a charge of +2 the defect can capture an electron from the conduction-band bottom, which frees 2.56 eV. Its luminescence isn't settled, since its levels aren't, so these numbers are only for information. The atoms then move, by 6.0 amu^½ Å in mass-weighted distance, and give 0.50 eV to phonons, so the emission peaks at 2.06 eV. Of that relaxation, 0.09 eV is the correction for the cell's size, mostly for the ions' polarisation beyond it. The motion and its forces are only those within the cell. By the forces that set off that motion, the phonons' mean energy is 24 meV, and so the Huang–Rhys factor is 21. That makes the band 0.26 eV wide at half its height in the cold, and 0.39 eV at 300 K. The two states' parabolas cross 2.1 eV up, which is the classical barrier to capture without light. Any error in HSE06's gap passes into these energies.", "At a charge of +3, +1, 0 and −1 at least one starting structure didn't settle, or rearranged the whole cell, and is left out.", "These further numbers aren't settled. States at a charge of +1, 0 and −1 aren't counted, since the whole cell rearranged. If they are counted, then by r²SCAN+rVV10's own states, at +3, +2, +1, 0 and −1, (+3/+1) lies 0.64 eV above the valence-band top, (+1/−1) lies 1.49 eV above the valence-band top, the metastable (+1/0) lies 1.77 eV above the valence-band top and the uncounted state at a charge of 0 misses being stable by 0.29 eV. The formation energy in mid-gap is then 3.43 eV, under the conditions of growth that favour the defect most."]}, "run_times": {"this_property": ["Our DFT code, r²SCAN single point, 2 runs (12 atoms): 7 s (36 k-points) and 13 s (150 k-points) on 4 vCPUs (AMD EPYC).", "Our DFT code, r²SCAN single point with band energies, 4 runs (12 atoms): from 8 s (64 k-points, bands at 4 k-points) to 15 s (36 k-points, bands at 44 k-points) on 4 vCPUs (AMD EPYC), summing to 43 s.", "Our DFT code, HSE06 single point with band energies (12 atoms, 32 k-points, bands at 2 k-points): 41 s on 16 vCPUs (AMD EPYC).", "Our DFT code, r²SCAN DFPT Γ-point phonons, permittivity and Born charges with their ground state (12 atoms, 36 k-points, further k-points of its own for the field's response): 16 s on 16 vCPUs (AMD EPYC).", "pydefect, finite-size charge corrections, 17 runs: 3 to 4 s each on 4 vCPUs (Intel Xeon), summing to 54 s.", "Its runs, timed or not, include those on the perfect crystal, and any on an element, but not those behind its hull of competing phases."]}}